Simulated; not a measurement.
{"formula": "Fr2KLaBr6", "space_group": "Fm-3m", "property": "relaxed structure and formation energy", "method": {"name": "r²SCAN+rVV10", "program": "dft", "known_error": "On compounds with a large volume per atom in our tests, it missed measured formation enthalpies by 0.06 eV per atom and volumes by 1.7% on average."}, "notes": ["A learned potential took the relaxation's first steps, and DFT finished it. No distortion of lower symmetry was looked for, except any that an order of spins or orbitals brings, so the crystal may be unstable against one.", "The values with spin–orbit coupling rest on a further run, with no atom moved. All the others leave it out.", "The hull is built from a list of measured and predicted phases of these elements, in the same method. Most of those were relaxed by a learned potential and then loosely by DFT, which in a few left the potential's cell as it was.", "Our list of phases has no other structure of this formula, so none was compared.", "Nearly all the compounds of Fr from which the hull is built are copies of like elements' compounds, so a missing competing phase is likelier than usual.", "Francium has no stable isotope, so this crystal is radioactive.", "The gap of a halide in r²SCAN+rVV10 is typically 25 to 35% too narrow, by our tests.", "With spin–orbit coupling a gap in r²SCAN+rVV10 is usually too narrow, so it needn't be nearer the real one than the gap without."], "values": {"formation_energy_eV_per_atom": -2.103, "energy_above_hull_meV_per_atom": 38, "band_gap_eV": 4.73, "gap_is_direct": true, "least_direct_gap_eV": 4.73, "density_g_per_cm3": 4.31, "volume_Å3_per_atom": 42.49, "magnetic_order": "none", "formation_energy_with_spin_orbit_eV_per_atom": -2.1, "band_gap_with_spin_orbit_eV": 4.6, "least_direct_gap_with_spin_orbit_eV": 4.6, "dimensions_of_bonding": 3, "is_polar": false, "nearest_neighbours_Å": {"La–Br": 2.9, "K–Br": 3.06, "Fr–Br": 4.22}, "neighbours": {"Fr": "12 Br at 4.22 Å [FrBr₁₂ cuboctahedron]", "K": "6 Br at 3.06 Å [KBr₆ octahedron]", "La": "6 Br at 2.90 Å [LaBr₆ octahedron]", "Br": "1 La at 2.90 Å, 1 K at 3.06 Å and 4 Fr at 4.22 Å"}, "lowest_mixture_of_other_formulas": [{"formula": "Fr2LaBr5", "space_group": "Pnma", "share_of_atoms": 0.4, "formation_energy_eV_per_atom": -2.179, "structure_is_by_analogy": true}, {"formula": "K2LaBr5", "space_group": "Pnma", "share_of_atoms": 0.4, "formation_energy_eV_per_atom": -2.177, "structure_is_from": "the Materials Project"}, {"formula": "FrBr", "space_group": "Pm-3m", "share_of_atoms": 0.2, "formation_energy_eV_per_atom": -1.992, "structure_is_by_analogy": true}], "energy_above_that_mixture_meV_per_atom": 38}, "structure": {"cell": {"a": 11.933}, "sites": [["Fr", "8c", 0.25, 0.25, 0.25], ["K", "4a", 0, 0, 0], ["La", "4b", 0.5, 0.5, 0.5], ["Br", "24e", 0.2568, 0, 0]], "relaxed_in": "r²SCAN+rVV10", "before_relaxation": {"source": "a guess, made by putting other elements into another crystal's structure, with its cell estimated from like compounds, by learned potentials and a fit to DFT's volumes", "space_group": "Fm-3m", "cell": {"a": 12.162}, "sites": [["Fr", "8c", 0.25, 0.25, 0.25], ["K", "4a", 0, 0, 0], ["La", "4b", 0.5, 0.5, 0.5], ["Br", "24e", 0.2577, 0, 0]]}}, "notes_on_the_results": {"notes": ["The formation energy is relative to bcc Fr (a calculated form, as the solid has never been made), bcc K, double hcp La and solid Br₂.", "The relaxed crystal is itself among the listed phases, one built by analogy with a form of Cs₂KPrBr₆.", "No moments survive from a start with parallel spins.", "The band gap is direct, at Γ."]}, "run_times": {"relaxation_and_ground_state": ["The learned potential PET-MAD, first guess at the structure, which DFT may not use (10 atoms): 14 s on 4 vCPUs (AMD EPYC).", "r²SCAN+rVV10 single point, 2 runs (10 atoms): 21 s (16 k-points) and 61 s (3×3×3 k-mesh, spin-polarised) on 4 vCPUs (Intel Xeon).", "r²SCAN+rVV10 relaxation (10 atoms, 3×3×3 k-mesh, 7 steps): 2.5 min on 4 vCPUs (Intel Xeon).", "r²SCAN+rVV10 relaxation (10 atoms, 5×5×5 k-mesh, 2 steps): 24 s on 16 vCPUs (Intel Xeon).", "r²SCAN+rVV10 single point with band energies, 2 runs (10 atoms, 3×3×3 k-mesh): 28 s (bands at 2 k-points) and 41 s (bands at 22 k-points) on 4 vCPUs (Intel Xeon).", "r²SCAN+rVV10+SOC single point with band energies, 2 runs (10 atoms, 16 k-points): 51 s (bands at 7 k-points) and 2.1 min (with a search for the band edges over many further k-points) on 16 vCPUs (Intel Xeon).", "Together these used 75 vCPU-minutes."]}}